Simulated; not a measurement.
{"formula": "Na2CoCuH6", "space_group": "P-3m1", "property": "relaxed structure and formation energy", "method": {"name": "r²SCAN", "program": "dft", "known_error": "On compounds other than oxides and halides in our tests, it missed measured formation enthalpies by 0.06 eV per atom and volumes by 1.6% on average. Its competing phases and elements may have used any of our builds. Put on one zero, their energies agreed within 0.13 meV per atom in nine of ten, but about one magnetic run in fifty ended in another state."}, "notes": ["A learned potential took the relaxation's first steps, and DFT finished it. No distortion of lower symmetry was looked for, except any that an order of spins or orbitals brings, so the crystal may be unstable against one.", "The hull is built from a list of measured and predicted phases of these elements, in the same method. Most of those were relaxed by a learned potential and then loosely by DFT, which in a few left the potential's cell as it was.", "In our tests the cohesive energies of 22 transition metals missed by 0.4 eV per atom on average, and a compound carries its elements' errors in proportion.", "The formation energy leaves out zero-point energy, which matters with so much hydrogen.", "Our list of phases has no other structure of this formula, so none was compared."], "values": {"formation_energy_eV_per_atom": -0.206, "energy_above_hull_meV_per_atom": 0, "cohesive_energy_eV_per_atom": 2.69, "band_gap_eV": 0.93, "gap_is_direct": false, "least_direct_gap_eV": 1.12, "density_g_per_cm3": 2.88, "volume_Å3_per_atom": 10.06, "magnetic_order": "none", "dimensions_of_bonding": 3, "is_polar": false, "nearest_neighbours_Å": {"Co–H": 1.56, "Cu–H": 1.86, "Na–H": 2.46}, "neighbours": {"Na": "9 H (3 at 2.46 and 6 at 2.51 Å)", "Co": "6 H at 1.56 Å and 2 Cu at 2.32 Å (Cu–Co–Cu 180°) [CoH₆ octahedron]", "Cu": "6 H at 1.86 Å and 2 Co at 2.32 Å (Co–Cu–Co 180°)", "H": "1 Co at 1.56 Å, 1 Cu at 1.86 Å and 3 Na (1 at 2.46 and 2 at 2.51 Å)"}, "shortest_distances_of_other_pairs_Å": {"Na–Co": 3.02, "Na–Cu": 3.23, "Na–Na": 3.38}, "lowest_mixture_of_other_formulas": [{"formula": "Na3CoH6", "space_group": "Pnma", "share_of_atoms": 0.667, "formation_energy_eV_per_atom": -0.31, "structure_is_from": "OQMD"}, {"formula": "H2", "share_of_atoms": 0.2}, {"formula": "Cu", "share_of_atoms": 0.1}, {"formula": "Co", "share_of_atoms": 0.033}], "energy_above_that_mixture_meV_per_atom": 0}, "structure": {"cell": {"a": 4.999, "c": 4.649}, "sites": [["Na", "2d", "1/3", "2/3", 0.1898], ["Co", "1a", 0, 0, 0], ["Cu", "1b", 0, 0, 0.5], ["H", "6i", 0.1431, 0.8569, 0.7972]], "relaxed_in": "r²SCAN", "before_relaxation": {"source": "a calculated one from the Alexandria database", "space_group": "P-3m1", "cell": {"a": 5.042, "c": 4.693}, "sites": [["Na", "2d", "1/3", "2/3", 0.1868], ["Co", "1a", 0, 0, 0], ["Cu", "1b", 0, 0, 0.5], ["H", "6i", 0.1428, 0.8572, 0.797]]}}, "notes_on_the_results": {"notes": ["Through its 9 H, Na shares faces with 3 Na and 3 Co, edges with 3 Cu, and corners with 6 Na and 3 Cu. Through its 6 H, Co shares faces with 6 Na and 2 Cu. Through its 6 H, Cu shares faces with 2 Co, edges with 6 Na, and corners with 6 Na.", "The formation energy is relative to bcc Na, ferromagnetic fcc Co (lower in r²SCAN than its usual form), fcc Cu and H₂ molecules.", "The relaxed crystal is itself among the listed phases, one from Alexandria.", "No moments survive from a start with parallel spins.", "The band gap is indirect, from A to L. The least direct gap lies at L.", "At its size, the gap in r²SCAN is typically 20 to 40% too narrow, by our tests, and can be under half the real one."]}, "run_times": {"relaxation_and_ground_state": ["The learned potential PET-OMat, first guess at the structure, which DFT may not use (10 atoms): 8 s on 4 vCPUs (AMD EPYC).", "r²SCAN single point, 2 runs (10 atoms): 10 s (486 k-points) and 14 s (5×5×5 k-mesh, spin-polarised) on 4 vCPUs (Intel Xeon).", "r²SCAN relaxation (10 atoms, 5×5×5 k-mesh, 7 steps): 18 s on 4 vCPUs (Intel Xeon).", "r²SCAN single point with band energies, 3 runs (10 atoms, 336 k-points): from 11 s (bands at 27 k-points) to 15 s (bands at 189 k-points) on 4 vCPUs (Intel Xeon), summing to 38 s.", "Together these used 5.9 vCPU-minutes."]}}